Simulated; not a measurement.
{"formula": "BaRh2In2", "space_group": "C2/m", "property": "orbital make-up of the electronic states", "method": {"name": "r²SCAN, with Löwdin's projections of the states", "program": "our DFT code", "known_error": "In our tests on 61 crystals, our DFT code and VASP agreed within 0.05 eV on a centre and 1 point on a share nine times in ten, but another choice of orbitals often changes a share by 10 to 60% of itself, and typically moves a centre by 0.1 eV, or by 0.3 for an early metal's d and 0.7 for a metal's p."}, "notes": ["Our DFT code projects the states on free atoms' orbitals, made orthogonal by Löwdin's method, and our own script averages over energy, so counts and shares are approximate.", "A shell's centre is the mean energy of the middle 80% of its filled states, over all its element's atoms, and its marks are the means around their 10% and 90% points. Its count includes its share of the bonds, so a formally empty shell has one too.", "Energies are from the Fermi level, and states are counted down to −12 eV, or −17 for Ba 5p, In 5s and In 5p. A shell may have gaps between its marks, so its centre is a mean and needn't be a level. Weight in a distant band can pull a mark far out, and the centre too.", "Densities of states are of both spins, and are converged to about 5%, except beside narrow peaks and in dips. Those at the Fermi level are averaged over about 0.1 eV, so beside a steep edge they take in its tail.", "The rest of the states lies in shells that aren't named, such as most elements' outer s, or in no orbital, as between the atoms. Most metals' empty p shells aren't projected on, so their neighbours' counts and shares take in part of that weight.", "The empty d shell of Ba is projected on for the shares, and not for the counts.", "The d shell of Ba is wide enough to take in part of the neighbours' states, so its weight at the Fermi level can be too high.", "These states are calculated without spin–orbit coupling, which would split Ba 5p and In 5p."], "caution": "The crystal's structure or ground state is in some doubt; see the notes after the results.", "structure": {"cell": {"a": 11.286, "b": 4.448, "c": 5.026, "beta": 104.89}, "sites": [["Ba", "2a", 0, 0, 0], ["Rh", "4i", 0.2569, 0, 0.8607], ["In", "4i", 0.3488, 0, 0.4192]], "relaxed_in": "r²SCAN", "starting_structure": "a calculated one, made by putting other elements into a structure from the Materials Project or the Crystallography Open Database and relaxing it with the learned potential PET-OMat"}, "values": {"filled_shells": {"Ba 5p": {"electrons_per_atom": 5.9, "centre_eV": -13.54, "lower_mark_eV": -13.7, "upper_mark_eV": -13.0}, "Rh 4d": {"electrons_per_atom": 8.5, "centre_eV": -2.13, "lower_mark_eV": -3.6, "upper_mark_eV": -0.8}, "In 5s": {"electrons_per_atom": 1.3, "centre_eV": -5.67, "lower_mark_eV": -7.2, "upper_mark_eV": -2.2}, "In 5p": {"electrons_per_atom": 2.1, "centre_eV": -2.51, "lower_mark_eV": -6.3, "upper_mark_eV": -0.6}}, "states_at_the_fermi_level_per_eV_per_atom": 0.32, "mean_states_per_eV_per_atom_in_ranges_from_the_fermi_level": {"−1.5 to 0 eV": 0.93, "−0.3 to 0 eV": 0.3, "0 to 0.3 eV": 0.55, "0 to 1.5 eV": 0.59}, "shares_at_the_fermi_level_percent": {"Rh 4d": 48, "In 5p": 29, "Ba 5d": 12, "In 5s": 4, "the rest": 8}, "states_at_the_fermi_level_per_eV_per_atom_of_its_element": {"Ba 5d": 0.18, "Rh 4d": 0.38, "In 5s": 0.036, "In 5p": 0.23}}, "ground_state": {"method": "r²SCAN", "program": "our DFT code", "energy_above_hull_meV_per_atom": 32, "magnetic_order": "none"}, "notes_on_the_results": {"notes": ["Within 1.5 eV of the Fermi level the density of states, per eV and atom and averaged over about 0.1 eV, is highest (1.45) at the lower end of that range. Within 1.5 eV of the Fermi level it is lowest (0.23) at −0.10 eV.", "The remaining notes are on the crystal's structure and ground state.", "Another structure of this formula, one from Alexandria in space group Fddd, lies 22 meV per atom below the crystal."]}, "run_times": {"this_property": ["Our DFT code, r²SCAN single point with density of states, 2 runs (5 atoms, 648 k-points, 3,584-point k-mesh for the density of states): 29 to 30 s each on 16 vCPUs (AMD EPYC).", "Of these, the runs added for the analysis of the shells (methods run: r²SCAN) used 7.7 vCPU-minutes.", "Of these, the runs added for the analysis of the Fermi level (methods run: r²SCAN) used 8.0 vCPU-minutes.", "A calculation may also rest on runs that weren't added for it."]}}